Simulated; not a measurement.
{"formula": "W8Mn", "space_group": "I4/mmm", "property": "plasma frequency and Fermi velocity", "method": {"name": "r²SCAN", "program": "The DFT code and BoltzTraP2 26.3.1", "known_error": "In our tests on 28 metals, its plasma frequencies missed the measured ones by 13% in the median and were mostly too high, most of all in the magnets Fe and FeSn, at 1.7 and 2.6 times the measured."}, "notes": ["BoltzTraP2 interpolated the bands from 2556 irreducible k-points. The sums over the Fermi surface are at 300 K, without spin–orbit coupling. The plasma frequency is Drude's, unscreened. All electrons are taken to have one mean free path λ, which isn't calculated. Correlations that make electrons heavier are left out.", "These are the figures of the magnetic order that is given, and can change much with that order.", "The remaining notes are on the crystal's structure and ground state.", "r²SCAN can give a metal moments that are too large, or that the real one lacks, and can choose the wrong order."], "caution": "The crystal's structure or ground state is in some doubt; see the notes after the results.", "values": {"plasma_frequency_eV": 5.21, "rms_fermi_velocity_1e5_m_per_s": 5.77, "resistivity_times_mean_free_path_1e-16_ohm_m2": 11.8, "lowest_plasma_frequency_eV": 5.15, "highest_plasma_frequency_eV": 5.34, "resistivity_times_mean_free_path_along_best_axis_1e-16_ohm_m2": 11.3, "resistivity_times_mean_free_path_along_worst_axis_1e-16_ohm_m2": 12.1, "spin_polarisation_of_current_percent": -18}, "structure": {"cell": {"a": 9.419, "c": 3.166}, "sites": [["W", "8h", 0.3344, 0.3344, 0], ["W", "8i", 0.331, 0, 0], ["Mn", "2a", 0, 0, 0]], "relaxed_in": "r²SCAN", "starting_structure": "a calculated one from the Alexandria database"}, "ground_state": {"method": "r²SCAN", "program": "dft", "energy_above_hull_meV_per_atom": 84, "magnetic_order": "ferromagnetic", "kind_of_order_is_decided_in_this_method": false}, "notes_on_the_results": {"notes": ["The plasma frequency is 5.15 eV in the ab plane and 5.34 along c, with a root mean square of 5.21.", "The resistivity times λ is 12.1 × 10⁻¹⁶ Ω m² in the ab plane and 11.3 along c, with a harmonic mean of 11.8.", "The mean plasma frequency is 3.34 eV for the majority spin and 4.00 eV for the minority spin, which add in squares. In these sums the two spins have 0.31 and 0.18 states per eV and atom, with root-mean-square velocities of 4.66 and 7.28 × 10⁵ m/s. With one relaxation time, the current's spin polarisation is 18%, in favour of the minority spin.", "The remaining notes are on the crystal's structure and ground state.", "The magnetic order is undecided, since the lowest states are too close to rank with confidence."]}, "run_times": {"this_property": ["r²SCAN single point with band energies, 14 runs (9 atoms, 768 k-points, spin-polarised): from 14 s (bands at 159 k-points) to 33 s (bands at 320 k-points) on 16 vCPUs, summing to 5.5 min.", "BoltzTraP2, band interpolation and Boltzmann transport, 5 runs (9 atoms): from 24 s (20 bands, 78 irreducible k-points) to 66 s (21 bands, 2,556 irreducible k-points) on 4 vCPUs (Intel Xeon), summing to 2.9 min.", "Together these used 99 vCPU-minutes."]}}